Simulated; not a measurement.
{"formula": "CdSiO3", "space_group": "C2/c", "property": "spin–orbit splittings at the band edges", "method": {"name": "r²SCAN with spin–orbit coupling", "program": "dft", "known_error": "In our tests on 11 semiconductors with no atom heavier than tellurium, r²SCAN's split-off energies were typically 5% under the measured ones (in Carrier and Wei, arXiv:cond-mat/0403409), while its gaps are usually too narrow, and its spin splittings have had only one test against measurement (Sakano et al., arXiv:1205.3005)."}, "notes": ["The bands, and so the gap, were made self-consistent with spin–orbit coupling, with no atom moved.", "The crystal has an inversion, which with time reversal keeps every level twofold, so no band's spins are split.", "Coordinates of k are in the reciprocal axes of the conventional cell.", "The remaining notes are on the crystal's structure and ground state.", "The gap in r²SCAN is typically 20 to 30% too narrow, by our tests."], "caution": "The crystal's structure or ground state is in some doubt; see the notes after the results.", "values": {"r²SCAN_gap_without_the_coupling_eV": 3.34, "r²SCAN_gap_with_the_coupling_eV": 3.34, "valence_top_at": "near k = (0.04, 0.04, 0.38)", "conduction_bottom_at": "Γ", "valence_spin_splitting_meV": 0, "valence_spin_splitting_coefficient_α_eV_Å": 0, "conduction_spin_splitting_meV": 0, "conduction_spin_splitting_coefficient_α_eV_Å": 0}, "measured": ["Measured on CdSiO3 (P21/c): band gap 5.1 eV (powder, 10 K, synchrotron UV-VUV luminescence excitation edge)."], "structure": {"cell": {"a": 9.993, "b": 9.643, "c": 5.213, "beta": 103.82}, "sites": [["Cd", "4e", 0, 0.0986, 0.25], ["Cd", "4e", 0, 0.7117, 0.25], ["Si", "8f", 0.2057, 0.415, 0.2628], ["O", "8f", 0.1281, 0.0935, 0.6656], ["O", "8f", 0.1271, 0.2763, 0.1444], ["O", "8f", 0.155, 0.4624, 0.5324]], "relaxed_in": "r²SCAN", "starting_structure": "a calculated one from the Alexandria database"}, "ground_state": {"method": "r²SCAN", "program": "dft", "energy_above_hull_meV_per_atom": 21, "magnetic_order": "none"}, "notes_on_the_results": {"notes": ["Without the coupling, neither edge is a threefold level that lies clear of the other bands, so no split-off energy is given.", "The remaining notes are on the crystal's structure and ground state.", "The crystal's relaxation moved far from the starting structure.", "The crystal lies 21 meV per atom above another structure of this formula, a measured one (COD 2206022) in space group P2_1/c."]}, "run_times": {"this_property": ["r²SCAN+SOC single point with band energies (20 atoms, 40 k-points, with a search for the band edges over many further k-points): 13 s on 16 vCPUs (Intel Xeon)."]}}